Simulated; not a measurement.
{"material": "amorphous Zn₃₉Sn₃₃Ge₂₈ oxide", "family": "amorphous oxide semiconductors", "design": {"base": "Sn", "second": "Ge", "second_percent": 28, "third": "Zn", "third_percent": 39, "fourth": null, "fourth_percent": 0}, "nominal_atomic_percent": {"Ge": 10.73, "O": 61.69, "Sn": 12.64, "Zn": 14.94}, "method": "One cell of this glass, which learned potentials quenched from the melt and DFT then relaxed. One cell's values scatter about the glass's. Springs kept the hot anions from pairing. So fast a quench leaves more disorder than a real glass has, and the composition may really crystallise or unmix. VASP then calculated the cells in r²SCAN+rVV10 at one k-point, without spin. A cell counts as relaxed if no force is over 0.15 eV/Å. A learned potential proposes how the ions follow a strain or a field, and directions in which it slides are pinned. That can leave one cell's modulus a fifth too high. The moduli are Voigt's averages, an upper bound. Neighbours are counted within 1.32 times the cation's usual distance to its three nearest anions, and their means are over the cations. The mean bond length averages each kind of bond's median. The formation energy is from the elements' crystals and molecules, whose runs had their own cutoff and k-meshes, with no correction. The electrons' responses are plain r²SCAN's. The spectrum is of independent electrons on a finer mesh, with the empty bands raised by HSE06's shift. Tauc's line is fitted where α is 30,000 to 200,000 per cm, and no gap is given where it ends well below the cells' lowest transitions. The index is at 633 nm, from ε∞ in a finite field, with that spectrum's dispersion.", "check_against_measurements": {"summary": "Against measurements on dense films and bulk glasses of oxides and oxynitrides, this method's mean error, and its root-mean-square error in a change, were: density 1% low and 5% (45 cases); Young's modulus 18% low and 21% (29 cases); index 1% high and 3% (34 cases); dielectric constant κ 3% low and 37% (76 cases); Tauc gap 13% low and 23% (31 cases, and 1 with no value). Over amorphous materials of all sorts, they were 1% high and 2% for 50 bond lengths, and 1% high and 13% for 53 coordination numbers. No formation energy or thermal conductivity was compared.", "properties": {"density": {"bar": "met", "least_change_taken_as_resolved": "12%"}, "Young's modulus": {"bar": "missed, with an error in a change of 21% (23% among films), against a bar of 11% and 64% for predicting no change", "least_change_taken_as_resolved": "26%"}, "refractive index": {"bar": "missed, with an error in a change of 4.1% among films, against a bar of 3.5% and 19% for predicting no change", "least_change_taken_as_resolved": "7%"}, "dielectric constant κ": {"bar": "missed, with an error in a change of 37% (45% among films), against a bar of 15% and 90% for predicting no change", "least_change_taken_as_resolved": "57%"}, "mean bond length": {"bar": "missed, with an error in a change of 2.7% among films, against a bar of 2% and 22% for predicting no change", "least_change_taken_as_resolved": "4%"}, "mean coordination number": {"bar": "missed, with an error in a change of 13% (15% among films), against a bar of 10% and 69% for predicting no change", "least_change_taken_as_resolved": "17%"}}}, "atoms_in_the_cell": {"Ge": 11, "O": 63, "Sn": 13, "Zn": 15}, "density_g_per_cm3": 5.512, "youngs_modulus_gpa": 77.316, "mean_coordination": 4.846, "mean_bond_length_angstrom": 1.967, "formation_energy_ev_per_atom": -1.672, "bulk_modulus_gpa": 71.576, "shear_modulus_gpa": 29.287, "failures": [], "structure_from_the_learned_potential": {"cubic_cell_side_angstrom": 10.945, "positions_angstrom": {"Ge": [[3.561, 6.571, 10.721], [3.674, 7.933, 5.104], [1.287, 3.183, 10.176], [10.62, 1.006, 5.964], [2.1, 9.732, 2.535], [6.217, 9.098, 6.288], [10.468, 4.753, 2.5], [4.179, 3.753, 9.391], [2.323, 6.154, 2.849], [6.879, 10.489, 9.062], [7.719, 5.558, 3.745]], "O": [[9.536, 4.887, 1.016], [6.579, 5.412, 8.499], [7.921, 0.888, 8.481], [2.324, 2.929, 5.836], [2.354, 1.936, 3.018], [5.79, 9.109, 9.695], [9.486, 1.502, 0.472], [6.926, 0.894, 2.182], [3.192, 10.323, 3.733], [0.008, 2.095, 7.263], [3.217, 5.76, 1.262], [4.953, 1.2, 4.516], [10.56, 10.307, 6.532], [9.03, 1.415, 5.342], [9.128, 3.203, 9.141], [0.742, 5.973, 1.994], [4.053, 6.403, 5.909], [4.858, 4.095, 5.592], [8.319, 8.971, 2.124], [6.984, 3.104, 10.655], [5.773, 0.565, 10.152], [10.357, 7.019, 9.13], [7.249, 3.555, 6.71], [10.732, 8.291, 0.564], [2.205, 7.45, 9.969], [6.863, 6.205, 2.394], [0.877, 8.825, 3.46], [9.536, 5.829, 3.688], [4.194, 3.114, 0.064], [3.114, 4.656, 3.448], [5.249, 2.958, 8.34], [4.265, 0.69, 1.345], [0.818, 1.614, 9.695], [5.15, 8.895, 4.917], [8.034, 8.915, 8.362], [2.814, 0.519, 6.718], [7.732, 9.51, 5.537], [1.466, 6.007, 4.51], [8.116, 10.104, 10.56], [7.898, 7.318, 10.638], [0.864, 0.741, 4.689], [2.89, 8.95, 1.081], [1.116, 10.726, 1.416], [9.737, 10.942, 2.956], [1.343, 5.452, 6.959], [10.422, 7.858, 5.904], [5.193, 3.163, 2.357], [10.785, 10.047, 9.457], [9.71, 4.57, 6.289], [3.039, 10.115, 9.604], [10.609, 3.251, 3.275], [5.273, 7.026, 10.902], [2.621, 8.75, 6.238], [3.273, 7.565, 3.403], [2.583, 3.228, 8.896], [7.509, 3.832, 3.864], [3.837, 5.479, 9.342], [1.53, 3.448, 0.92], [5.688, 10.32, 7.463], [0.466, 4.646, 9.606], [7.266, 6.311, 5.243], [6.016, 7.571, 7.19], [5.567, 9.333, 1.675]], "Sn": [[1.365, 9.483, 10.642], [6.486, 7.277, 9.153], [2.883, 4.771, 5.572], [2.937, 1.227, 4.834], [5.8, 1.973, 0.829], [6.122, 5.313, 6.532], [9.417, 8.611, 9.904], [7.243, 2.864, 8.584], [4.5, 10.088, 0.089], [8.51, 0.049, 1.376], [3.25, 3.304, 1.937], [6.82, 7.847, 1.357], [10.77, 6.008, 5.603]], "Zn": [[8.872, 3.312, 0.181], [5.729, 2.949, 4.232], [10.436, 3.93, 7.935], [0.887, 9.244, 5.461], [5.102, 10.838, 3.06], [1.246, 6.39, 8.601], [8.449, 10.817, 4.377], [9.179, 8.993, 6.783], [9.911, 1.088, 9.452], [1.922, 1.885, 7.661], [10.617, 6.1, 10.866], [3.582, 10.069, 7.674], [8.638, 3.266, 5.355], [10.225, 8.841, 2.441], [0.38, 1.461, 2.78]]}}, "structure_relaxed_by_dft": {"cubic_cell_side_angstrom": 10.927, "positions_angstrom": {"Ge": [[3.553, 6.572, 10.692], [3.662, 7.923, 5.085], [1.289, 3.171, 10.167], [10.592, 0.999, 5.967], [2.098, 9.694, 2.541], [6.21, 9.074, 6.278], [10.44, 4.739, 2.493], [4.171, 3.756, 9.361], [2.319, 6.14, 2.828], [6.874, 10.468, 9.047], [7.697, 5.55, 3.742]], "O": [[9.502, 4.893, 1.015], [6.601, 5.393, 8.493], [7.915, 0.891, 8.462], [2.294, 2.914, 5.832], [2.351, 1.935, 3.038], [5.767, 9.091, 9.678], [9.495, 1.505, 0.445], [6.924, 0.897, 2.178], [3.186, 10.294, 3.745], [10.909, 2.097, 7.27], [3.196, 5.741, 1.241], [4.952, 1.187, 4.525], [10.545, 10.298, 6.584], [9.007, 1.403, 5.322], [9.124, 3.211, 9.121], [0.73, 5.966, 1.974], [4.034, 6.387, 5.888], [4.838, 4.066, 5.608], [8.299, 8.958, 2.129], [6.978, 3.101, 10.634], [5.776, 0.567, 10.147], [10.327, 7.004, 9.097], [7.255, 3.549, 6.689], [10.717, 8.279, 0.561], [2.194, 7.452, 9.94], [6.813, 6.205, 2.41], [0.872, 8.791, 3.461], [9.513, 5.828, 3.677], [4.183, 3.121, 0.059], [3.122, 4.646, 3.438], [5.242, 2.949, 8.315], [4.249, 0.704, 1.347], [0.852, 1.583, 9.68], [5.146, 8.879, 4.898], [8.012, 8.896, 8.349], [2.811, 0.508, 6.729], [7.723, 9.482, 5.513], [1.455, 5.977, 4.483], [8.104, 10.083, 10.546], [7.884, 7.31, 10.629], [0.863, 0.698, 4.698], [2.884, 8.927, 1.071], [1.125, 10.716, 1.422], [9.736, 10.927, 2.943], [1.334, 5.444, 6.945], [10.397, 7.873, 5.849], [5.193, 3.16, 2.361], [10.762, 10.035, 9.44], [9.694, 4.579, 6.267], [3.037, 10.12, 9.587], [10.574, 3.23, 3.271], [5.268, 7.012, 10.895], [2.621, 8.737, 6.239], [3.265, 7.56, 3.378], [2.57, 3.246, 8.866], [7.5, 3.817, 3.845], [3.85, 5.492, 9.3], [1.518, 3.419, 0.939], [5.689, 10.308, 7.452], [0.468, 4.647, 9.617], [7.242, 6.299, 5.247], [5.979, 7.551, 7.193], [5.551, 9.322, 1.678]], "Sn": [[1.363, 9.493, 10.622], [6.472, 7.257, 9.148], [2.869, 4.75, 5.556], [2.934, 1.216, 4.848], [5.794, 1.979, 0.83], [6.109, 5.289, 6.531], [9.404, 8.593, 9.888], [7.24, 2.866, 8.565], [4.492, 10.082, 0.092], [8.517, 0.07, 1.364], [3.25, 3.286, 1.938], [6.805, 7.838, 1.364], [10.753, 6.023, 5.588]], "Zn": [[8.871, 3.318, 0.17], [5.733, 2.933, 4.241], [10.427, 3.964, 7.92], [0.896, 9.276, 5.459], [5.095, 10.808, 3.069], [1.242, 6.388, 8.581], [8.414, 10.796, 4.345], [9.166, 8.978, 6.775], [9.901, 1.106, 9.375], [1.899, 1.849, 7.684], [10.637, 6.109, 10.873], [3.598, 10.032, 7.665], [8.653, 3.26, 5.325], [10.199, 8.808, 2.454], [0.388, 1.444, 2.762]]}}, "run_times": ["melt and quench on the learned potential PET-MAD-S 1.6 (with VASP's single points, to correct its pressure), 6 runs (99 to 102 atoms): 2,466 to 4,026 s each on 16 vCPUs (AMD EPYC, Intel Xeon).", "r²SCAN+rVV10 relaxation in VASP, 6 runs (99 to 102 atoms): 679 to 1,659 s each on 16 vCPUs (AMD EPYC, Intel Xeon).", "r²SCAN response to a field in VASP, 4 runs (99 to 102 atoms): 2,464 to 3,273 s each on 16 vCPUs (AMD EPYC).", "r²SCAN+rVV10 force constants in VASP, 4 runs (99 to 102 atoms): 1,556 to 2,787 s each on 16 vCPUs (AMD EPYC, Intel Xeon).", "r²SCAN+rVV10 elastic constants in VASP, 6 runs (99 to 102 atoms): 2,462 to 3,860 s each on 16 vCPUs (AMD EPYC, Intel Xeon).", "HSE06 levels in VASP, 4 runs (99 to 102 atoms): 230 to 467 s each on 16 vCPUs (AMD EPYC, Intel Xeon).", "r²SCAN optical spectrum in VASP, 4 runs (99 to 102 atoms): 2,090 to 4,300 s each on 16 vCPUs (AMD EPYC, Intel Xeon).", "a step, with no result: 9,936 s on 16 vCPUs (AMD EPYC)."]}